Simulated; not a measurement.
{"formula": "C16H13BrO", "space_group": "P-1", "property": "orbital make-up of the electronic states", "method": {"name": "r²SCAN+rVV10, with Löwdin's projections of the states", "program": "our DFT code", "known_error": "In our tests on 61 crystals, our DFT code and VASP agreed within 0.05 eV on a centre and 1 point on a share nine times in ten, but another choice of orbitals often changes a share by 10 to 60% of itself, and typically moves a centre by 0.1 eV, or by 0.3 for an early metal's d and 0.7 for a metal's p."}, "notes": ["Our DFT code projects the states on free atoms' orbitals, made orthogonal by Löwdin's method, and our own script averages over energy, so counts and shares are approximate.", "A shell's centre is the mean energy of the middle 80% of its filled states, over all its element's atoms, and its marks are the means around their 10% and 90% points. Its count includes its share of the bonds, so a formally empty shell has one too.", "What a shell has below the lowest energy that is counted, as in the 2s bands of N, O and F, is left out, so its count can be short.", "Energies are from the valence-band top, and states are counted down to −12 eV. A shell may have gaps between its marks, so its centre is a mean and needn't be a level. Weight in a distant band can pull a mark far out, and the centre too.", "The shares of the highest filled and the lowest empty state are means over any states that are degenerate with them. Those within 0.3 eV can differ, since a flatter band nearby can outweigh that state.", "The rest of the states lies in shells that aren't named, such as most elements' outer s, or in no orbital, as between the atoms.", "These states are calculated without spin–orbit coupling, which would split Br 4p.", "The remaining notes are on the crystal's structure and ground state.", "In a crystal of molecules, the gap in r²SCAN+rVV10 was typically 35 to 45% narrower than by G₀W₀ in our tests."], "structure": {"cell": {"a": 5.766, "b": 6.974, "c": 15.461, "alpha": 83.28, "beta": 86.89, "gamma": 88.92}, "sites": [["C", "2i", 0.0299, 0.2966, 0.4352], ["C", "2i", 0.0296, 0.3856, 0.1901], ["C", "2i", 0.0478, 0.6382, 0.6536], ["C", "2i", 0.1012, 0.3359, 0.2741], ["C", "2i", 0.0978, 0.7904, 0.4123], ["C", "2i", 0.1528, 0.7535, 0.4959], ["C", "2i", 0.1777, 0.8464, 0.2543], ["C", "2i", 0.1903, 0.5323, 0.8242], ["C", "2i", 0.255, 0.8532, 0.3384], ["C", "2i", 0.2722, 0.4798, 0.9143], ["C", "2i", 0.2674, 0.555, 0.6675], ["C", "2i", 0.3171, 0.9171, 0.1826], ["C", "2i", 0.3346, 0.5003, 0.7516], ["C", "2i", 0.3894, 0.0011, 0.7258], ["C", "2i", 0.4749, 0.9291, 0.3473], ["C", "2i", 0.4665, 0.0054, 0.8095], ["H", "2i", 0.0094, 0.7864, 0.2462], ["H", "2i", 0.0825, 0.2279, 0.602], ["H", "2i", 0.1439, 0.358, 0.1346], ["H", "2i", 0.1799, 0.5626, 0.9614], ["H", "2i", 0.2709, 0.2717, 0.2852], ["H", "2i", 0.2447, 0.3263, 0.9361], ["H", "2i", 0.2224, 0.9381, 0.7186], ["H", "2i", 0.331, 0.7605, 0.5144], ["H", "2i", 0.3876, 0.5329, 0.6131], ["H", "2i", 0.361, 0.9485, 0.8665], ["H", "2i", 0.4581, 0.5048, 0.9162], ["H", "2i", 0.4639, 0.0619, 0.5882], ["H", "2i", 0.5048, 0.4355, 0.7614], ["O", "2i", 0.2379, 0.2798, 0.4492], ["Br", "2i", 0.2016, 0.9134, 0.0698]], "relaxed_in": "r²SCAN+rVV10", "starting_structure": "a measured one from the Crystallography Open Database"}, "values": {"filled_shells": {"C 2p": {"electrons_per_atom": 2.8, "centre_eV": -4.41, "lower_mark_eV": -8.9, "upper_mark_eV": -0.7}, "H 1s": {"electrons_per_atom": 0.7, "centre_eV": -5.26, "lower_mark_eV": -9.3, "upper_mark_eV": -2.7}, "O 2p": {"electrons_per_atom": 4.6, "centre_eV": -2.64, "lower_mark_eV": -6.0, "upper_mark_eV": 0.0}, "Br 4p": {"electrons_per_atom": 5.0, "centre_eV": -2.37, "lower_mark_eV": -5.5, "upper_mark_eV": -0.9}}, "shares_within_0.3_eV_of_the_valence_band_top_percent": {"C 2p": 51, "O 2p": 42, "Br 4p": 2, "H 1s": 1, "the rest": 3}, "shares_within_0.3_eV_of_the_conduction_band_bottom_percent": {"C 2p": 81, "O 2p": 14, "H 1s": 1, "the rest": 4}, "shares_of_the_highest_filled_state_percent": {"O 2p": 51, "C 2p": 43, "Br 4p": 2, "H 1s": 1, "the rest": 3}, "shares_of_the_lowest_empty_state_percent": {"C 2p": 81, "O 2p": 15, "H 1s": 1, "the rest": 3}}, "ground_state": {"method": "r²SCAN+rVV10", "program": "our DFT code", "energy_above_hull_meV_per_atom": 188, "magnetic_order": "none"}, "notes_on_the_results": {"notes": ["The remaining notes are on the crystal's structure and ground state.", "Its volume ends 7% smaller than in the measured structure from which it began. The calculation leaves out thermal and zero-point expansion."]}, "run_times": {"this_property": ["Our DFT code, r²SCAN+rVV10 single point with density of states (62 atoms, 60 k-points, 320-point k-mesh for the density of states): 3.3 min on 16 vCPUs (Intel Xeon)."]}}